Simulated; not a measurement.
{"formula": "Rb2ZrMo3O12", "space_group": "C2/c", "property": "orbital make-up of the electronic states", "method": {"name": "r²SCAN, with Löwdin's projections of the states", "program": "our DFT code", "known_error": "In our tests on 61 crystals, our DFT code and VASP agreed within 0.05 eV on a centre and 1 point on a share nine times in ten, but another choice of orbitals often changes a share by 10 to 60% of itself, and typically moves a centre by 0.1 eV, or by 0.3 for an early metal's d and 0.7 for a metal's p."}, "notes": ["Our DFT code projects the states on free atoms' orbitals, made orthogonal by Löwdin's method, and our own script averages over energy, so counts and shares are approximate.", "A shell's centre is the mean energy of the middle 80% of its filled states, over all its element's atoms, and its marks are the means around their 10% and 90% points. Its count includes its share of the bonds, so a formally empty shell has one too.", "What a shell has below the lowest energy that is counted, as in the 2s bands of N, O and F, is left out, so its count can be short.", "Energies are from the valence-band top, and states are counted down to −12 eV, or −17 for Rb 4p. A shell may have gaps between its marks, so its centre is a mean and needn't be a level. Weight in a distant band can pull a mark far out, and the centre too.", "The shares of the highest filled and the lowest empty state are means over any states that are degenerate with them. Those within 0.3 eV can differ, since a flatter band nearby can outweigh that state.", "The rest of the states lies in shells that aren't named, such as most elements' outer s, or in no orbital, as between the atoms. Most metals' empty p shells aren't projected on, so their neighbours' counts and shares take in part of that weight.", "These states are calculated without spin–orbit coupling, which would split Rb 4p.", "The remaining notes are on the crystal's structure and ground state.", "In a wide-gap oxide of Ti, V, Nb, Ta, Mo or W, the gap in r²SCAN is typically 0 to 15% below the measured edge of absorption, by our tests."], "structure": {"cell": {"a": 18.729, "b": 6.856, "c": 10.695, "beta": 105.46}, "sites": [["Rb", "8f", 0.166, 0.4519, 0.0571], ["Zr", "4a", 0, 0, 0], ["Mo", "4e", 0, 0.6083, 0.25], ["Mo", "8f", 0.1368, 0.1038, 0.3271], ["O", "8f", 0.0202, 0.2435, 0.8955], ["O", "8f", 0.0759, 0.4639, 0.2538], ["O", "8f", 0.078, 0.1592, 0.4342], ["O", "8f", 0.0858, 0.0824, 0.1568], ["O", "8f", 0.1754, 0.1215, 0.8746], ["O", "8f", 0.211, 0.2607, 0.3475]], "relaxed_in": "r²SCAN", "starting_structure": "a calculated one from the Materials Cloud three-dimensional crystals database, as copied in the data set Massive Atomic Diversity"}, "values": {"filled_shells": {"Rb 4p": {"electrons_per_atom": 6.0, "centre_eV": -7.94, "lower_mark_eV": -8.0, "upper_mark_eV": -7.9}, "Zr 4d": {"electrons_per_atom": 1.7, "centre_eV": -3.03, "lower_mark_eV": -4.5, "upper_mark_eV": -1.2}, "Mo 4d": {"electrons_per_atom": 3.4, "centre_eV": -3.4, "lower_mark_eV": -4.3, "upper_mark_eV": -2.4}, "O 2p": {"electrons_per_atom": 4.8, "centre_eV": -1.75, "lower_mark_eV": -3.9, "upper_mark_eV": -0.2}}, "shares_within_0.3_eV_of_the_valence_band_top_percent": {"O 2p": 97, "the rest": 2}, "shares_within_0.3_eV_of_the_conduction_band_bottom_percent": {"Mo 4d": 47, "O 2p": 26, "Zr 4d": 23, "the rest": 5}, "shares_of_the_highest_filled_state_percent": {"O 2p": 98, "the rest": 2}, "shares_of_the_lowest_empty_state_percent": {"Mo 4d": 46, "Zr 4d": 28, "O 2p": 22, "the rest": 4}}, "ground_state": {"method": "r²SCAN", "program": "our DFT code", "energy_above_hull_meV_per_atom": 4, "magnetic_order": "none"}, "notes_on_the_results": {"notes": ["The highest energy at which Rb 4p holds most of the states is −7.87 eV, and the next band begins 3.15 eV above that."]}, "run_times": {"this_property": ["Our DFT code, r²SCAN single point with density of states (36 atoms, 48 k-points, 486-point k-mesh for the density of states): 2.4 min on 16 vCPUs (AMD EPYC)."]}}